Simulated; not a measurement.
{"formula": "Y4Ga2Te", "space_group": "I-42d", "property": "optical response and colour of a metal", "method": {"name": "r²SCAN", "program": "dft", "known_error": "In our tests on 21 metals, its reflectance near 633 nm missed the measured one by 4 percentage points in the median, but by 19 to 28 in copper, TiN and AuAl₂, and in an earlier test by 38 in VN."}, "notes": ["The spectrum is that of independent particles, without local fields or spin–orbit coupling. The free electrons' damping isn't calculated, but taken as 0.1 eV. The transitions between bands are smeared by 0.1 eV, and their lifetimes, which would smooth peaks and dips, are left out.", "A reflectance is a flat surface's at normal incidence, and the colour is that of its mirror reflection in daylight. They and ε are means over polarisations. The film is free-standing and has that mean ε, and the sunlight is AM1.5G. The sphere is far smaller than the wavelength, and a value for a range is a mean over photon energy."], "caution": "Some of these results are doubtful; see the notes after them.", "values": {"unscreened_plasma_energy_of_free_electrons_eV": null, "polarisation_of_plasmon_and_onset": "none, as they are those of the mean ε", "lowest_plasmon_eV": null, "interband_onset_eV": null, "reflectance_percent": {"450 nm": 39, "550 nm": 40, "633 nm": 43, "650 nm": 45}, "permittivity_at_633_nm": {"ε1": 0.86, "ε2": 12}, "interband_ε2": {"0.5 eV": 44, "0.75 eV": 40, "1 eV": 35, "1.25 eV": 31, "1.5 eV": 19, "2 eV": 12, "3 eV": 11, "5 eV": 8.8}, "colour_CIELAB": {"L*": 70, "a*": 1, "b*": 2, "C*": 3}, "sunlight_absorbed_by_an_opaque_piece_percent": 50, "daylight_through_a_10_nm_film_percent": 37, "width_of_hyperbolic_range_eV": 0.0, "absorption_of_a_small_sphere_in_water_um2_per_um3": {"400 to 700 nm": 19, "700 to 1350 nm": 6.5}, "mean_interband_ε2_from_800_to_2500_nm": 33}, "structure": {"cell": {"a": 9.067, "c": 8.973}, "sites": [["Y", "16e", 0.071, 0.1768, 0.3183], ["Ga", "8d", 0.3659, 0.25, 0.125], ["Te", "4a", 0, 0, 0]], "relaxed_in": "r²SCAN", "starting_structure": "a calculated one from the Alexandria database"}, "ground_state": {"method": "r²SCAN", "program": "dft", "energy_above_hull_meV_per_atom": 58, "magnetic_order": "none"}, "notes_on_the_results": {"notes": ["In this method it is a semimetal, whose few free carriers depend on how the Fermi level is smeared. Their plasma energy comes out about 0.8 eV, which is too rough to count as a value, and the plasmon gets none either.", "The mean ε₂ of the transitions between bands is already over 1 at 0.3 eV, the lowest energy that is looked at, so no onset is given.", "The absorption of a small sphere of it in water has no strong, clear peak between 0.5 and 5 eV, but rises to 55 μm² per μm³ by 5 eV. The sphere's plasmon needs ε₁ near −3.5 and a small ε₂.", "From 5.43 eV to 5.81 eV, ε₁ is negative for one polarisation and positive for another, and that is the widest of several such stretches. But to count as hyperbolic it has to be larger in size than ε₂ in both, and no such range is 0.05 eV wide. Within that stretch it comes nearest at 5.59 eV, where ε is −0.56 + 6.3i across c and 0.63 + 7.2i along c."]}, "run_times": {"this_property": ["r²SCAN single point with independent-particle optics (14 atoms, 192 k-points, 228 bands, k·p interpolation between the k-points): 2.8 min on 4 vCPUs (AMD EPYC)."]}}